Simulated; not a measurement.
{"material": "amorphous Si₇₁B₂₁Ca₈ oxide", "nominal_atomic_percent": {"B": 7.46, "Ca": 2.84, "O": 64.48, "Si": 25.22}, "how_its_cells_were_made": "The learned potential PET-MAD-S 1.6 cooled 6 melts of about 101 atoms (starting temperature 4400 to 4500 K) at 120 K/ps, with its pressure corrected to DFT's, to 45% of their starting temperature, and then to 300 K in a few ps. VASP, in r²SCAN+rVV10 without spin, then relaxed each glass's atoms and volume at 0 K. Springs kept the hot anions from pairing. So fast a quench leaves more disorder than a real glass has, and the composition may really crystallise or unmix.", "cell": "Number 3 of 6. One cell's values scatter about the glass's.", "atoms_in_the_cell": {"B": 6, "Ca": 3, "O": 62, "Si": 25}, "structure": {"method": "A learned potential's quench, last relaxed in r²SCAN+rVV10 by our DFT code.", "cubic_cell_side_angstrom": 11.181, "positions_angstrom": {"B": [[10.93, 7.51, 2.79], [3.04, 9.1, 4.66], [4.38, 0.32, 1.8], [4.67, 2.46, 10.13], [9.44, 8.24, 9.62], [3.25, 10.9, 9.02]], "Ca": [[8.39, 4.76, 9.67], [6.91, 7.05, 4.41], [1.0, 9.24, 10.23]], "O": [[10.48, 8.83, 2.77], [8.24, 10.79, 8.38], [10.52, 0.44, 9.54], [4.31, 1.01, 5.59], [0.74, 5.57, 10.69], [2.32, 7.68, 10.8], [8.42, 9.01, 10.31], [11.06, 4.27, 4.35], [7.54, 0.27, 10.79], [6.92, 3.26, 7.43], [3.47, 9.85, 9.85], [8.46, 5.31, 7.19], [6.8, 4.6, 5.18], [9.13, 11.16, 2.61], [10.5, 7.02, 6.86], [10.44, 7.73, 10.54], [0.03, 4.8, 7.96], [5.23, 0.23, 0.76], [9.67, 1.72, 0.72], [2.17, 5.47, 3.56], [5.99, 9.82, 9.46], [2.39, 9.89, 3.77], [5.9, 2.41, 10.74], [5.78, 5.07, 8.91], [0.36, 2.35, 7.33], [9.34, 2.61, 3.19], [3.52, 2.2, 10.81], [1.38, 5.81, 5.96], [3.54, 9.63, 5.81], [4.72, 5.76, 4.38], [11.0, 1.63, 4.96], [3.06, 11.16, 1.66], [11.16, 6.93, 4.02], [4.88, 0.79, 3.0], [0.52, 0.05, 2.76], [2.53, 1.47, 3.72], [10.48, 11.14, 6.95], [10.28, 9.17, 8.73], [10.71, 10.45, 0.6], [8.8, 7.18, 8.82], [9.8, 3.11, 9.29], [0.99, 1.41, 0.19], [11.15, 6.8, 1.68], [9.01, 3.21, 5.68], [3.94, 11.08, 7.87], [7.29, 1.75, 1.74], [4.67, 3.16, 4.16], [5.53, 6.06, 0.12], [4.63, 4.22, 6.6], [1.53, 6.85, 8.46], [3.32, 5.41, 9.83], [6.47, 7.35, 2.36], [3.2, 7.78, 4.42], [3.93, 6.76, 2.06], [4.61, 2.73, 8.78], [9.33, 5.45, 0.25], [5.03, 8.59, 0.46], [4.8, 7.53, 9.22], [2.18, 0.52, 9.3], [1.4, 3.12, 9.45], [1.8, 0.38, 6.28], [8.0, 7.67, 6.17]], "Si": [[0.81, 5.6, 4.46], [2.09, 0.08, 2.98], [1.98, 6.37, 10.0], [3.45, 6.45, 3.54], [7.53, 10.21, 9.73], [7.86, 4.07, 6.36], [5.46, 3.8, 7.93], [5.16, 4.38, 5.08], [5.32, 7.21, 1.3], [4.1, 1.65, 4.13], [10.47, 10.33, 2.23], [0.59, 6.15, 7.34], [8.91, 6.94, 7.21], [0.01, 3.32, 8.59], [10.15, 2.94, 4.54], [4.81, 6.03, 9.84], [0.33, 1.08, 6.39], [6.51, 1.17, 0.44], [9.85, 10.69, 8.35], [2.03, 1.88, 10.22], [10.63, 6.32, 0.21], [8.86, 1.52, 2.1], [4.81, 8.91, 10.08], [10.7, 0.8, 11.1], [3.35, 11.14, 6.38]]}}, "density": {"method": "The volume that VASP's r²SCAN+rVV10 gave after the learned potential's quench.", "known_error": "It was 4% from the measured density (root mean square) in 45 oxide glasses and dense films.", "g_per_cm3": 2.23}, "thermal_conductivity": {"method": "Calculated by the harmonic theory of Allen and Feldman, in r²SCAN+rVV10 without spin, by our plane-wave PAW DFT code. That relaxed the cell's atoms again at its volume, to 0.003 eV/Å, and found its force constants by perturbation theory, at 500 eV and Γ. They were interpolated to 4×4×4 wavevectors, with the long-ranged forces of the Born charges. A mode's diffusivity sums its couplings to the others by the heat flux, and we gave that sum's delta function a Gaussian's standard deviation of 1.6 meV, which is four spacings of the lower half of the modes. The modes have Bose–Einstein statistics, and the structure is frozen at every temperature. Anharmonicity, the long free paths of sound waves, any electrons' heat and a film's interfaces are left out.", "known_error": "It usually reads low, and it failed its check on films. For about 55 bulk oxide glasses at room temperature, it gave a median 0.8 of the measured value, and 0.65 to 1.1 for eight in ten. About a quarter of those were measured as diffusivities, which we multiplied by our own heat capacities. For 19 oxide and nitride films the median was 0.8 too, but that range was 0.5 to 1.6, and it predicted the changes between one laboratory's films no better than assuming none. In–Zn and In–Ga–Zn oxides read 0.45 to 0.75, and no oxide of Hf or Zr could be checked. Other temperatures are nearly unchecked, and the cold values can be much lower still, as Si₃N₄'s was at 100 K.", "at_300_k_w_per_m_k": 0.793, "along_x_y_and_z_at_300_k_w_per_m_k": [0.788, 0.739, 0.852], "by_temperature_w_per_m_k": {"100 K": 0.398, "150 K": 0.549, "200 K": 0.655, "250 K": 0.733, "300 K": 0.793, "400 K": 0.877, "500 K": 0.93, "600 K": 0.966}}, "dielectric_response": {"method": "Perturbation theory in r²SCAN+rVV10 by our DFT code, on a shifted 2×2×2 mesh, with the ions' part from the harmonic modes at Γ. One soft mode can dominate that part in a cell.", "known_error": "These weren't themselves checked against measurements. In 356 oxide cells both constants were a median 2% above those of a method in VASP, whose static constant erred by about 25% against measured oxides. That one was 1.6 to 1.8 times too high for five of nine films with much La or Zr, and only 0.4 to 0.6 of the four highest measured constants, those of Nb₂O₅, SrTa₂O₆, LaLuO₃ and a bismuth borate.", "electronic_dielectric_constant": 2.2, "static_dielectric_constant": 4.59, "mean_born_charges_e": {"B": 2.25, "Ca": 2.29, "O": -1.61, "Si": 3.18}}, "run_times": ["r²SCAN+rVV10 relaxation, perturbation theory with a field and Allen–Feldman sums in our DFT code (96 atoms): 379 s on 16 vCPUs (AMD EPYC)."]}